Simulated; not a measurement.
{"fragment": "H", "formula": "H", "covered_by": "acac*, 4 in the cell, or 2.6 a nm²", "abbreviations": {"acac": "acetylacetonate, C5H7O2"}, "face": "CoSi(100)", "about": "Part of a network of reactions for the thermal atomic layer deposition of CoSi on itself. The slab was cut from the crystal at rev-vdW-DF2's lattice (a = 4.419 Å), and is 7.5 Å thick, with its lowest 50% of atoms held and Co and Si outermost. In rev-vdW-DF2 it had the lowest surface energy, by only 1 to 3%, of 29 endings of 6 low-index faces that aren't polar, each in its smallest cell, at chemical potentials midway between those of the film's equilibria with its two neighbouring solids. In rev-vdW-DF2's tests of this slab with Cl, CO and an adatom, a finer k-mesh than the energies' moved an energy of adsorption by up to 0.008 eV (0.5%), a wider cell (where the site was the same) by 0.005 eV (0.3%), and more held layers by 0.01 eV (0.7%), where the percentages are of those energies' mean size. The clean slab has no moment in rev-vdW-DF2, but r²SCAN+rVV10 has a magnetic state that is 20 meV an atom lower, which isn't used.", "method": "Plane-wave PAW DFT in our DFT code. rev-vdW-DF2 made the structures and vibrations, from starts that learned potentials proposed, and r²SCAN+rVV10, optB88-vdW and RPBE are single points on those structures. optB88-vdW is close kin to rev-vdW-DF2, so their agreement shows little. RPBE has no dispersion, so it binds large fragments too weakly, to the slab and to each other. A star marks what is adsorbed. Energies are electronic, with no zero-point energy unless they say so. PET-MAD ran with D3 dispersion. The slab is Co64Si64, with its lowest 64 atoms held, in a cell of 1.56 nm² by 25 Å, with a dipole correction. Its k-mesh is 2×2 shifted for structures and 2×2 shifted for energies, which are extrapolated from a Gaussian smearing of 0.2 eV. Each energy had a search for lower electronic states. rev-vdW-DF2's also tested for a magnet, and the other methods have spin only where it found one. In a bond or a structure the slab's atoms are marked (s) and the layer's (l), and z is from the slab's highest atom under the layer alone. Atoms count as bonded within 1.22 times the sum of their covalent radii plus 0.1 Å, and hollows of different stacking aren't told apart. Wavenumbers are with the slab held still, so by the reduced mass the stretch of a bond to one of its atoms is too low, by up to about half where that atom is much the lighter. The layer is held still too, so the stretch of a heavy atom's bond to one of its light atoms can be several times too low. The layer's copies are spectators, and whatever the equation names is added to them. Every structure has that same count, which stay whole on the slab but are arranged anew, and its energy is taken against the layer alone, as its own search arranged it, which needn't be the lowest way. What is added can squeeze the spectators into the rest of a small cell, which can cost more than on a wide face at this coverage. Only a metal atom that is added, bare or in a complex, may bond to spectators, and not if one of its ligands is their like. Any other bond to one counts as another species, and so as another step. Whether such a layer would form, or last at a process's temperature, isn't tested here.", "the_layer_alone_in_rev-vdW-DF2": {"copies_by_their_bonds": {"C to 1 Co (×3); O to 1 Si (×2)": 1, "C to 1 Co (×2); O to 1 Si (×2)": 1, "C to 1 Co; C to 1 Co and 1 Si; O to 1 Si (×2)": 1, "O to 1 Co; O to 1 Si": 1}}, "known_errors": ["Against 9 binding energies of H, O and small molecules on Ru, Rh and Ir, derived from measurements, the mean absolute error was 0.33 eV (29% of the mean size) in rev-vdW-DF2, 0.49 (43%) in r²SCAN+rVV10, 0.33 (29%) in optB88-vdW and 0.29 (25%) in RPBE. In rev-vdW-DF2, all of them were too strong. RPBE's error is mostly that of NH₃ and two alkanes, which it binds too weakly or not at all. In rev-vdW-DF2, 7 differences between them of over 0.2 eV (0.61 on average) were 25% off, and 100% had the right sign. So rev-vdW-DF2 missed our pass mark (0.2 eV and 25%, with differences under 50% off and 85% right in sign). Trends between faces are barely tested. No measured case had a halogen, a precursor or a large ligand, or was on Mo or a compound.", "That check is of clean faces. Among spectators only two values were checked, water's binding among O on Ru and CO's barrier to burning among O on Rh (with 0.44 of a layer, against the measured 0.5), and the mean absolute error was 0.18 eV (20% of the mean size) in rev-vdW-DF2, 0.33 (37%) in r²SCAN+rVV10, 0.18 (21%) in optB88-vdW and 0.27 (30%) in RPBE. These are too few for a pass.", "A lower arrangement may exist. A fragment that is no step's reactant has seldom had such a start.", "Of 161 random states and tops on covered faces, a search twice as long from another seed found one lower by over 0.1 eV for 29 (18%), by 1.12 eV at most, and only a higher one for 25. It found one for 1 of the 2 that had none.", "In 14 random cases with no spin in the narrower cells, VASP's r²SCAN+rVV10 gave the saddles' heights over their two ends within 0.008 eV of this program's on average (1.0% of their mean size), and 0.04 eV at worst."], "search": "The learned potential PET-MAD relaxed 72 starts, and then 32 changes to the lowest. Some were set aside, as a spectator broke up (6 starts); it bonded to a spectator (6 starts). Another learned potential relaxed the lowest again. DFT relaxed 4 of the proposed structures.", "reaction": "0.5 H2(g) → H*", "its_energy_eV": {"covered": {"rev-vdW-DF2": -0.17, "r²SCAN+rVV10": -0.29, "optB88-vdW": -0.1, "RPBE": 0.02, "range": "0.31 eV, 214% of their mean size (0.19 eV without RPBE)", "signs": "too near zero to tell"}, "clean": {"rev-vdW-DF2": -0.22, "r²SCAN+rVV10": -0.29, "optB88-vdW": -0.19, "RPBE": -0.12}}, "rise_from_the_clean_face_eV": {"rev-vdW-DF2": 0.05, "r²SCAN+rVV10": 0.0, "optB88-vdW": 0.1, "RPBE": 0.13, "range": "0.13 eV, of values near zero (0.10 eV without RPBE)", "signs": "too near zero to tell"}, "in_rev-vdW-DF2": {"bonded": "H to 2 Co", "bonded_on_the_clean_face": "H to 1 Co and 1 Si", "bonds_to_the_slab_Å": {"H1–Co(s)": [1.62, 1.71]}, "bader_charge_e": -0.25, "work_function_eV": {"the_layer_alone": 3.63, "with_it": 3.62}, "wavenumbers_cm-1": "467 994 1392", "to_the_nearest_spectators_Å": ["H1–H(l) 2.60", "H1–O(l) 2.61", "H1–O(l) 2.75"], "structure_Å": "H1 0.00 0.00 0.27; Co(s) 0.84 -0.57 -0.99; Co(s) -1.62 0.03 -0.27; H(l) -0.48 1.89 1.98; O(l) -0.84 -1.97 1.76; O(l) 2.17 0.83 1.73"}, "notes": ["Some of the clean face's values are from a cell of another width."], "run_times": ["a search for a fragment's layers with the learned potential PET-MAD (268 atoms): 9,609 s on 16 vCPUs (AMD EPYC).", "anneals by molecular dynamics, and relaxations with a learned potential, and not DFT (184 atoms): 136 s on one shared H100.", "relaxations with a learned potential, and not DFT, 2 runs (184 to 185 atoms): 2 s each on one shared H100.", "rev-vdW-DF2 relaxation of a slab in our DFT code, 9 runs (184 to 185 atoms): 205 to 984 s each on 16 vCPUs (AMD EPYC, Intel Xeon).", "rev-vdW-DF2 single point on a slab in our DFT code, with a search for lower electronic states, 5 runs (184 to 185 atoms): 63 to 2,833 s each on 16 vCPUs (AMD EPYC, Intel Xeon).", "a search for a fragment's poses with the learned potential PET-MAD (129 atoms): 104 s on 16 vCPUs (Intel Xeon).", "a search for a fragment's poses among spectators with the learned potential PET-MAD (185 atoms): 1,095 s on 16 vCPUs (AMD EPYC).", "r²SCAN+rVV10 single point on a slab in our DFT code, with a search for lower electronic states, 2 runs (184 to 185 atoms): 225 to 324 s each on 16 vCPUs (AMD EPYC).", "optB88-vdW single point on a slab in our DFT code, with a search for lower electronic states, 2 runs (184 to 185 atoms): 78 to 97 s each on 16 vCPUs (AMD EPYC, Intel Xeon).", "RPBE single point on a slab in our DFT code, with a search for lower electronic states, 2 runs (184 to 185 atoms): 51 to 103 s each on 16 vCPUs (AMD EPYC, Intel Xeon).", "rev-vdW-DF2 force constants of an adsorbate by finite differences in our DFT code (185 atoms): 163 s on 16 vCPUs (AMD EPYC)."]}